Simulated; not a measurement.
{"material": "amorphous SiO₂/largely crystalline HfO₂ with an oxide layer of 75% Zr and 25% Lu", "family": "dipole layers between amorphous silica and largely crystalline hafnia", "design": {"dopant": "Zr", "codopant": "Lu", "share": 25}, "added_cations_1e14_per_cm2": {"Lu": 1.81, "Zr": 5.44}, "method": "Learned potentials made this structure. NEP89 quenched the two films, and PET-MAD relaxed them, and then, with every mass set to 25 u, melted the middle of the stack at 5000 K, held it at 3200 K for 4.5 ps, cooled it to 1400 K in 9 ps and then to 100 K, and relaxed it. r²SCAN at 500 eV (PAW, Γ point, dipole correction) then relaxed it for up to 12 steps, towards 0.12 eV/Å. Atoms tagged 0 stayed where the potentials put them, and those tagged 2 moved as one body. The undoped stacks' and crystalline oxides' values were calculated beforehand in the DFT code, with the same PAW files. A threshold shift is the vacuum step of a blank, which is the same stack with a layer of HfO₂, less this stack's.", "check_against_measurements": "This method missed its check: for six elements, differences between mean shifts were 0.32 V off, where 0.25 was allowed and predicting no change gives 0.44. That supports a large change's direction, and not its size. The other quantities are unchecked. No measured shift was compared for Lu. No measured shift was compared for Zr.", "limits": "There is no silicon channel, gate metal or fixed charge, and the layer was put at the interface by hand. The potentials have no explicit long-range electrostatics. PET-MAD's energies favour large dipoles more than r²SCAN's do, so it probably exaggerates differences between layers. The slab's free faces can set its gap. The melt's height is fixed by an assumed volume for each oxide, which the added thickness mostly repeats.", "note": "This is one small glass. Its step scatters from glass to glass by 0.6 to 1.2 V, depending on the layer, so only the mean of many is a prediction. A state's shares are as the DFT code divides it among the atoms, and another division would give other shares.", "zero_of_the_shifts": "The blank only adds HfO₂ to HfO₂, which should shift nothing, yet its vacuum step lies 0.26 ± 0.05 V from that of the stack with no layer, for an unknown cause. So the zero of these shifts is unsure by about that much, and those from the blank were mostly more negative than the measured ones. This layer's mean shift is negative from the blank and positive from the stack with no layer, so the calculation doesn't show which way it moves a threshold.", "threshold_shift_of_all_cells_V": {"mean": -0.093, "standard_error": 0.061, "cells": 127, "mean_from_the_stack_with_no_layer": 0.165}, "r2SCAN": {"vacuum_step_hafnia_less_silica_eV": -0.964, "slab_gap_eV": 4.045, "highest_filled_state_shares": {"Si": 0.0, "O": 0.96, "Hf": 0.04, "Lu": 0.0, "Zr": 0.0}, "lowest_empty_state_shares": {"Si": 0.01, "O": 0.35, "Hf": 0.19, "Lu": 0.01, "Zr": 0.45}, "threshold_shift_V": -0.564, "largest_force_left_eV_per_angstrom": 0.112, "dopants": {"Lu": {"effective_coordination_number": 5.44, "oxygen_bond_angstrom": 2.207, "share_of_its_oxygens_on_Si": 0.42, "share_of_its_oxygens_on_Hf": 0.67}, "Zr": {"effective_coordination_number": 5.24, "oxygen_bond_angstrom": 2.071, "share_of_its_oxygens_on_Si": 0.38, "share_of_its_oxygens_on_Hf": 0.54}}, "Si_O_Si_bridges": 42, "oxygens_on_one_Si": 12, "O_O_bonds": 0}, "structure_from_the_learned_potentials": {"cell_angstrom": [10.5, 10.5, 29.0], "elements": "Si O O O O O O O O O Si O Si O O Si Si Si O O O O Si O O O O O Si O O Si O O O Si Si O O O O O O O O Si O Si O O Si Si Si O Si Si Si Si O O Si O O Si O O O Si O O Si O O O Hf Hf Hf O O Hf Hf O O O O Hf O O O Hf O O Hf O O O Hf O O Hf Hf Hf O Hf O O O O Hf O Hf O O O Hf Hf O O O O Hf O Hf O Hf O O O O Hf O O O O O O O Hf O O O O Hf Hf O O Lu O Zr O O Zr O O O Lu O O Zr O O O O O Zr Zr Zr", "tags": "10111111100010110000100100100100111111000100100010111111100011001100011121121111111122221112121212122121122122222111212221212212122211211121122211111111111111111111111", "positions_angstrom": [[9.387, 2.395, 10.946], [1.604, 3.578, 8.553], [8.951, 1.599, 9.626], [3.073, 1.675, 9.518], [8.687, 8.148, 11.76], [8.208, 9.617, 9.661], [10.385, 0.983, 14.737], [7.814, 1.284, 14.76], [4.838, 0.118, 10.846], [5.848, 6.997, 8.915], [1.526, 3.075, 7.02], [8.261, 9.441, 5.288], [0.623, 2.454, 14.933], [1.726, 1.472, 6.954], [1.238, 5.782, 10.98], [2.546, 6.645, 10.732], [8.939, 3.014, 5.934], [4.393, 4.19, 6.962], [9.164, 0.213, 7.411], [5.529, 4.785, 5.903], [6.464, 9.424, 12.578], [5.599, 0.946, 6.117], [9.341, 0.075, 5.794], [4.382, 7.234, 14.379], [7.541, 5.536, 7.473], [2.897, 3.779, 6.356], [6.43, 3.011, 12.214], [0.413, 10.182, 5.532], [8.28, 0.438, 8.732], [2.058, 8.29, 14.627], [4.138, 5.215, 8.194], [7.196, 8.347, 5.92], [2.663, 3.586, 11.266], [8.907, 9.728, 13.714], [0.111, 8.687, 9.974], [3.256, 8.05, 13.51], [1.552, 8.836, 9.258], [8.572, 3.809, 11.074], [1.435, 9.415, 7.772], [3.192, 10.084, 5.884], [8.231, 4.339, 5.231], [9.072, 1.461, 12.28], [5.116, 2.912, 7.657], [6.744, 0.899, 8.447], [8.544, 6.961, 9.533], [7.1, 5.345, 5.913], [7.702, 2.66, 6.958], [7.386, 6.855, 8.416], [2.545, 9.812, 10.071], [7.171, 6.848, 5.233], [2.004, 2.86, 10.0], [5.054, 5.666, 9.466], [5.113, 10.307, 12.409], [0.49, 2.627, 10.755], [3.798, 0.207, 9.56], [9.049, 8.351, 10.21], [9.075, 0.837, 13.764], [1.708, 10.411, 6.516], [7.702, 8.119, 7.45], [9.097, 1.572, 5.143], [7.018, 4.31, 11.418], [2.719, 7.541, 12.107], [4.488, 10.1, 8.113], [6.295, 1.896, 7.255], [2.318, 7.425, 9.329], [3.843, 9.571, 13.214], [5.653, 8.899, 5.938], [4.717, 10.113, 6.504], [10.487, 3.394, 6.445], [6.191, 4.627, 10.03], [7.857, 8.688, 13.014], [4.032, 6.0, 10.653], [4.775, 5.951, 23.857], [6.954, 6.573, 19.009], [2.958, 7.618, 19.817], [6.213, 9.454, 22.33], [7.812, 0.901, 19.813], [4.065, 0.947, 18.516], [8.894, 10.069, 18.654], [5.266, 9.633, 18.411], [0.174, 9.22, 18.388], [9.774, 7.425, 18.718], [6.329, 2.278, 20.059], [4.064, 5.938, 19.939], [2.333, 5.953, 23.806], [0.963, 2.454, 22.325], [10.025, 9.453, 23.857], [5.099, 0.704, 22.039], [4.517, 7.649, 18.14], [5.522, 2.408, 18.192], [6.428, 9.729, 20.056], [10.348, 7.704, 22.042], [2.463, 0.554, 19.712], [5.1, 7.702, 22.044], [7.518, 4.237, 14.683], [10.349, 4.204, 22.041], [8.29, 0.085, 16.69], [2.333, 2.454, 23.798], [9.344, 6.177, 16.422], [8.879, 4.202, 23.434], [6.216, 2.453, 22.335], [2.694, 4.34, 19.8], [10.025, 5.953, 23.857], [5.424, 5.638, 18.169], [1.637, 4.158, 18.122], [5.099, 4.202, 22.043], [2.374, 0.701, 21.843], [4.991, 4.336, 14.352], [0.964, 5.954, 22.331], [2.333, 9.457, 23.804], [3.627, 4.201, 23.431], [7.584, 2.456, 23.813], [7.627, 4.199, 21.85], [3.765, 9.427, 19.908], [0.404, 5.859, 18.029], [3.442, 3.996, 15.526], [7.626, 0.709, 21.85], [9.438, 2.027, 19.945], [7.626, 7.703, 21.849], [4.774, 9.452, 23.854], [3.627, 0.702, 23.429], [9.595, 4.424, 18.423], [6.213, 5.952, 22.333], [6.566, 6.282, 16.422], [3.628, 7.702, 23.432], [7.584, 9.457, 23.804], [1.091, 0.642, 18.179], [2.377, 4.205, 21.844], [1.684, 2.463, 20.091], [8.878, 7.703, 23.433], [10.027, 2.452, 23.854], [10.348, 0.703, 22.039], [6.648, 0.75, 17.866], [1.171, 9.432, 20.188], [4.774, 2.451, 23.857], [6.921, 9.024, 17.035], [1.382, 6.4, 16.256], [0.063, 2.584, 18.438], [7.584, 5.954, 23.806], [2.242, 2.169, 15.165], [6.612, 3.969, 17.616], [2.376, 7.703, 21.848], [0.964, 9.453, 22.329], [8.879, 0.703, 23.433], [7.656, 7.578, 14.157], [2.456, 4.772, 14.092], [3.72, 0.58, 15.133], [9.727, 9.05, 16.458], [1.278, 4.528, 12.545], [1.908, 7.96, 18.072], [1.408, 6.002, 19.998], [7.966, 7.385, 17.548], [4.824, 2.279, 15.947], [5.128, 1.042, 13.481], [0.11, 3.266, 16.211], [8.511, 4.049, 16.563], [3.904, 5.59, 16.674], [3.98, 9.512, 16.465], [6.358, 5.983, 14.332], [0.219, 3.173, 13.563], [8.895, 1.883, 17.336], [4.256, 3.842, 18.673], [6.833, 5.592, 12.394], [0.109, 6.116, 13.547], [0.053, 7.239, 15.0], [6.258, 2.732, 14.132], [3.239, 7.553, 16.401]]}, "structure_after_r2SCAN": {"cell_angstrom": [10.5, 10.5, 29.0], "elements": "Si O O O O O O O O O Si O Si O O Si Si Si O O O O Si O O O O O Si O O Si O O O Si Si O O O O O O O O Si O Si O O Si Si Si O Si Si Si Si O O Si O O Si O O O Si O O Si O O O Hf Hf Hf O O Hf Hf O O O O Hf O O O Hf O O Hf O O O Hf O O Hf Hf Hf O Hf O O O O Hf O Hf O O O Hf Hf O O O O Hf O Hf O Hf O O O O Hf O O O O O O O Hf O O O O Hf Hf O O Lu O Zr O O Zr O O O Lu O O Zr O O O O O Zr Zr Zr", "tags": "10111111100010110000100100100100111111000100100010111111100011001100011121121111111122221112121212122121122122222111212221212212122211211121122211111111111111111111111", "positions_angstrom": [[9.416, 2.373, 10.831], [1.604, 3.578, 8.553], [9.004, 1.661, 9.473], [3.025, 1.593, 9.426], [8.967, 8.37, 11.833], [8.254, 9.648, 9.69], [10.449, 0.664, 14.404], [8.091, 1.714, 14.649], [4.907, 0.142, 10.732], [5.848, 6.997, 8.915], [1.526, 3.075, 7.02], [8.261, 9.441, 5.288], [0.788, 2.091, 14.597], [1.726, 1.472, 6.954], [1.305, 5.58, 10.767], [2.553, 6.53, 10.586], [8.939, 3.014, 5.934], [4.393, 4.19, 6.962], [9.164, 0.213, 7.411], [5.529, 4.785, 5.903], [6.436, 9.08, 12.252], [5.599, 0.946, 6.117], [9.341, 0.075, 5.794], [4.443, 7.117, 14.03], [7.541, 5.536, 7.473], [2.897, 3.779, 6.356], [6.406, 2.974, 12.004], [0.413, 10.182, 5.532], [8.28, 0.438, 8.732], [2.173, 8.201, 14.438], [4.138, 5.215, 8.194], [7.196, 8.347, 5.92], [2.763, 3.464, 11.204], [8.373, 9.924, 13.863], [0.162, 8.617, 9.91], [3.288, 7.986, 13.255], [1.606, 8.773, 9.22], [8.624, 3.784, 11.002], [1.435, 9.415, 7.772], [3.192, 10.084, 5.884], [8.231, 4.339, 5.231], [9.029, 1.298, 12.036], [5.116, 2.912, 7.657], [6.744, 0.899, 8.447], [8.486, 7.009, 9.602], [7.1, 5.345, 5.913], [7.702, 2.66, 6.958], [7.386, 6.855, 8.416], [2.605, 9.717, 10.066], [7.171, 6.848, 5.233], [2.042, 2.808, 9.945], [5.085, 5.646, 9.437], [5.235, 10.164, 12.226], [0.527, 2.598, 10.708], [3.8, 0.169, 9.522], [9.108, 8.382, 10.223], [9.044, 0.917, 13.586], [1.708, 10.411, 6.516], [7.702, 8.119, 7.45], [9.097, 1.572, 5.143], [7.05, 4.267, 11.261], [2.598, 7.496, 11.918], [4.488, 10.1, 8.113], [6.295, 1.896, 7.255], [2.348, 7.349, 9.199], [3.899, 9.502, 12.976], [5.653, 8.899, 5.938], [4.717, 10.113, 6.504], [10.487, 3.394, 6.445], [6.24, 4.575, 9.866], [7.844, 8.645, 12.948], [4.073, 5.959, 10.635], [5.217, 5.684, 23.387], [7.256, 6.225, 18.744], [3.317, 7.38, 19.367], [6.656, 9.187, 21.86], [8.217, 0.654, 19.305], [4.393, 0.718, 18.111], [9.187, 9.68, 18.209], [5.606, 9.383, 18.013], [0.512, 8.941, 17.971], [10.139, 7.132, 18.327], [6.738, 2.014, 19.582], [4.37, 5.663, 19.526], [2.775, 5.686, 23.336], [1.406, 2.186, 21.855], [10.468, 9.185, 23.386], [5.541, 0.436, 21.569], [4.846, 7.416, 17.802], [5.864, 2.146, 17.763], [6.824, 9.488, 19.599], [10.79, 7.436, 21.572], [2.816, 0.29, 19.264], [5.542, 7.435, 21.573], [7.59, 4.236, 14.356], [10.791, 3.936, 21.571], [8.573, -0.264, 16.255], [2.775, 2.186, 23.328], [9.563, 5.859, 16.101], [9.322, 3.934, 22.964], [6.659, 2.185, 21.865], [3.028, 4.075, 19.324], [10.468, 5.685, 23.386], [5.722, 5.374, 17.814], [2.061, 3.866, 17.529], [5.541, 3.934, 21.572], [2.817, 0.433, 21.373], [5.014, 4.273, 14.218], [1.407, 5.686, 21.86], [2.776, 9.189, 23.333], [4.069, 3.933, 22.961], [8.026, 2.188, 23.342], [8.069, 3.931, 21.38], [4.12, 9.189, 19.504], [0.675, 5.523, 17.635], [3.434, 3.792, 15.434], [8.069, 0.441, 21.38], [9.857, 1.712, 19.624], [8.068, 7.435, 21.379], [5.216, 9.185, 23.384], [4.069, 0.434, 22.958], [9.922, 4.071, 18.018], [6.656, 5.684, 21.862], [6.742, 6.152, 16.161], [4.07, 7.434, 22.962], [8.026, 9.189, 23.333], [1.428, 0.346, 17.725], [2.819, 3.937, 21.374], [2.035, 2.211, 19.617], [9.321, 7.435, 22.963], [10.47, 2.184, 23.384], [10.79, 0.435, 21.568], [6.898, 0.467, 17.314], [1.54, 9.15, 19.735], [5.217, 2.183, 23.387], [7.262, 8.71, 16.692], [1.627, 6.128, 15.9], [0.376, 2.251, 18.058], [8.026, 5.686, 23.335], [2.382, 1.824, 14.768], [6.917, 3.715, 17.147], [2.819, 7.435, 21.378], [1.406, 9.186, 21.859], [9.322, 0.435, 22.963], [7.774, 7.464, 14.003], [2.444, 4.444, 13.95], [3.937, 0.372, 14.91], [10.06, 8.731, 16.018], [1.264, 4.357, 12.382], [2.24, 7.769, 17.65], [1.749, 5.707, 19.511], [8.255, 7.082, 17.31], [4.907, 2.152, 15.672], [5.473, 0.801, 13.364], [0.329, 2.854, 15.916], [8.775, 3.672, 16.081], [4.125, 5.43, 16.407], [4.33, 9.266, 16.139], [6.422, 5.899, 14.104], [0.201, 2.902, 13.345], [9.14, 1.484, 17.161], [4.605, 3.571, 18.266], [6.869, 5.597, 12.153], [0.188, 5.938, 13.251], [0.26, 7.028, 14.762], [6.272, 2.73, 13.942], [3.527, 7.353, 16.066]]}, "run_times": ["melt and quench of 2 cells with the learned potential PET-MAD, 64 runs (167 atoms): 2,313 to 8,141 s each on 4 vCPUs (AMD EPYC, Intel Xeon).", "r²SCAN relaxation, 128 runs (167 atoms): 123 to 738 s each on 16 vCPUs (AMD EPYC, Intel Xeon).", "HSE06 single point, 4 runs (167 atoms): 659 to 696 s each on 16 vCPUs (AMD EPYC)."]}